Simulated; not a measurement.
{"formula": "YbMnF5", "space_group": "C2/c", "property": "orbital make-up of the electronic states", "method": {"name": "r²SCAN+U (U = 1.7 eV on Mn), with Löwdin's projections of the states", "program": "our DFT code", "known_error": "In our tests on eleven compounds of Cr to Ni, VASP's U, which acts on other orbitals than our DFT code's, gave the d states 1 to 9 points more of the valence edge, in one made the lowest empty state another band's, and moved the d states' centre up by up to 0.4 eV and the anion's p down by up to 0.6 in the five where those were compared, while another choice of orbitals often changes a share by 10 to 60% of itself."}, "notes": ["Our DFT code projects the states on free atoms' orbitals, made orthogonal by Löwdin's method, and our own script averages over energy, so counts and shares are approximate.", "A shell's centre is the mean energy of the middle 80% of its filled states, over all its element's atoms, and its marks are the means around their 10% and 90% points. Its count includes its share of the bonds, so a formally empty shell has one too.", "What a shell has below the lowest energy that is counted, as in the 2s bands of N, O and F, is left out, so its count can be short.", "Energies are from the valence-band top, and states are counted down to −12 eV. A shell may have gaps between its marks, so its centre is a mean and needn't be a level. Weight in a distant band can pull a mark far out, and the centre too.", "The U lowers the filled states of the shell that it acts on and raises the empty ones, so these figures depend on its size.", "The shares of the highest filled and the lowest empty state are means over any states that are degenerate with them. Those within 0.3 eV can differ, since a flatter band nearby can outweigh that state.", "The rest of the states lies in shells that aren't named, such as most elements' outer s, or in no orbital, as between the atoms. Most metals' empty p shells aren't projected on, so their neighbours' counts and shares take in part of that weight.", "The d shell of Yb is wide enough to take in part of the neighbours' states, so its weight in the filled states can be too high.", "These states are calculated without spin–orbit coupling, which would split Yb 4f.", "The remaining notes are on the crystal's structure and ground state.", "r²SCAN binds trivalent Yb too weakly, by about 0.6 eV for each Yb atom beyond its usual error, and divalent YbCl₂ by 0.4, in our tests against measurement. It also puts Yb's filled 4f levels too high, which narrows the gap of a compound of divalent Yb or closes it.", "Beside the open 4f shell of trivalent Ce, Eu or Yb, the gap in r²SCAN+U usually opens at the 4f levels, and was 4 to 8 times too narrow in our tests on five oxides.", "r²SCAN+U can choose the wrong magnetic order, or give one to a crystal that really has none."], "caution": "The crystal's structure or ground state is in some doubt; see the notes after the results.", "values": {"filled_shells": {"Yb 5d": {"electrons_per_atom": 0.9, "centre_eV": -5.28, "lower_mark_eV": -6.5, "upper_mark_eV": -3.8}, "Yb 4f": {"electrons_per_atom": 13.1, "centre_eV": -1.68, "lower_mark_eV": -2.7, "upper_mark_eV": -0.9}, "Mn 3d": {"electrons_per_atom": 5.1, "centre_eV": -2.55, "lower_mark_eV": -5.9, "upper_mark_eV": -0.6}, "F 2p": {"electrons_per_atom": 5.6, "centre_eV": -4.81, "lower_mark_eV": -6.3, "upper_mark_eV": -3.5}}, "shares_within_0.3_eV_of_the_valence_band_top_percent": {"Mn 3d": 50, "Yb 4f": 27, "F 2p": 19, "Yb 5d": 1, "the rest": 2}, "shares_within_0.3_eV_of_the_conduction_band_bottom_percent": {"Yb 4f": 82, "Mn 3d": 9, "F 2p": 8, "the rest": 1}, "shares_of_the_highest_filled_state_percent": {"Yb 4f": 42, "Mn 3d": 39, "F 2p": 17, "the rest": 2}, "shares_of_the_lowest_empty_state_percent": {"Yb 4f": 97, "F 2p": 2}, "other_spins_edge_below_the_valence_band_top_eV": 1.56, "other_spins_edge_above_the_conduction_band_bottom_eV": 3.87, "top_and_bottom_have_opposite_spins": false}, "structure": {"cell": {"a": 8.987, "b": 6.778, "c": 7.527, "beta": 113.84}, "sites": [["Yb", "4e", 0, 0.4501, 0.25], ["Mn", "4a", 0, 0, 0], ["F", "4e", 0, 0.1198, 0.25], ["F", "8f", 0.0134, 0.3171, 0.964], ["F", "8f", 0.2434, 0.0342, 0.6282]], "relaxed_in": "r²SCAN+U (U = 1.7 eV on Mn)", "starting_structure": "a guess, made by putting other elements into another crystal's structure, and relaxing or resizing it with learned potentials"}, "ground_state": {"method": "r²SCAN+U", "program": "our DFT code", "energy_above_hull_meV_per_atom": 41, "magnetic_order": "ferrimagnetic", "kind_of_order_is_decided_in_this_method": false}, "notes_on_the_results": {"notes": ["The remaining notes are on the crystal's structure and ground state.", "Learned potentials relaxed some other structures of this formula and put them higher, and DFT didn't calculate them, so one may still be lower.", "The magnetic order is undecided, since the lowest states are too close to rank with confidence.", "The gap depends on the order: in r²SCAN+U and on the same k-points, another state, with opposed spins and no net moment, has a gap that is 0.06 eV wider.", "The electrons with a U may settle in several states, and this is the lowest that a search found in this cell."]}, "run_times": {"this_property": ["Our DFT code, r²SCAN+U single point with density of states (14 atoms, 180 k-points, 968-point k-mesh for the density of states, spin-polarised): 2.4 min on 16 vCPUs (Intel Xeon)."]}}